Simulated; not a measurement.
{"formula": "Sr7O(BO3)4", "space_group": "C2/c", "property": "Bader charges", "method": {"name": "r²SCAN, with Bader's analysis of the density", "program": "our DFT code", "known_error": "In our tests on over 100 crystals, our DFT code's and VASP's mean charges of an element differed by 0.01 e in the median, and by about 0.3 e at most, in perchlorates, where our DFT code's match a calculation with all the electrons."}, "notes": ["Sites are numbered by element in the order of the structure's list, and are given only where an element's atoms differ by 0.05 e or more.", "A Bader charge is not an oxidation state: in a salt it's usually smaller, and in an alloy it also counts how the atoms share the space.", "Our own script averages the atoms' charges, and gives any maximum of the density on a bond between two like atoms of a non-metal or metalloid to those atoms.", "The remaining notes are on the crystal's structure and ground state.", "The gap in r²SCAN is typically 20 to 30% too narrow, by our tests."], "values": {"mean_charges_e": {"Sr": 1.62, "B": 2.37, "O": -1.6}, "charges_of_unlike_sites_e": {"Sr1": 1.67, "Sr2": 1.58, "Sr3": 1.7, "Sr4": 1.59, "Sr5": 1.59, "O1": -1.51, "O2": -1.6, "O3": -1.61, "O4": -1.61, "O5": -1.61, "O6": -1.6, "O7": -1.61}, "mean_basin_volumes_Å3": {"Sr": 16.4, "B": 1.6, "O": 16.0}}, "structure": {"cell": {"a": 8.335, "b": 19.047, "c": 8.303, "beta": 90.15}, "sites": [["Sr", "4e", 0, 0.0028, 0.25], ["Sr", "4e", 0, 0.1732, 0.25], ["Sr", "4e", 0, 0.4823, 0.25], ["Sr", "8f", 0.1044, 0.3258, 0.97], ["Sr", "8f", 0.2225, 0.1784, 0.6453], ["B", "8f", 0.0987, 0.1186, 0.9346], ["B", "8f", 0.1826, 0.3884, 0.6484], ["O", "4e", 0, 0.2986, 0.25], ["O", "8f", 0.0324, 0.0859, 0.5037], ["O", "8f", 0.0986, 0.4201, 0.526], ["O", "8f", 0.1034, 0.1929, 0.9457], ["O", "8f", 0.1933, 0.3133, 0.6465], ["O", "8f", 0.2189, 0.0863, 0.8498], ["O", "8f", 0.2413, 0.4214, 0.781]], "relaxed_in": "r²SCAN", "starting_structure": "a calculated one from the Open Quantum Materials Database"}, "ground_state": {"method": "r²SCAN", "program": "our DFT code", "energy_above_hull_meV_per_atom": 49, "magnetic_order": "none"}, "run_times": {"this_property": ["Our DFT code, r²SCAN single point with Bader charges (48 atoms, 64 k-points): 27 s on 16 vCPUs (AMD EPYC)."]}}